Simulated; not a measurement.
{"formula": "Ti2NiPdGe2", "space_group": "Pm", "property": "spin–orbit splittings at the band edges", "method": {"name": "r²SCAN with spin–orbit coupling", "program": "dft", "known_error": "In our tests on 11 semiconductors with no atom heavier than tellurium, r²SCAN's split-off energies were typically 5% under the measured ones (in Carrier and Wei, arXiv:cond-mat/0403409), while its gaps are usually too narrow, and its spin splittings have had only one test against measurement (Sakano et al., arXiv:1205.3005)."}, "notes": ["The bands, and so the gap, were made self-consistent with spin–orbit coupling, with no atom moved.", "Coordinates of k are in the reciprocal axes of the conventional cell.", "The remaining notes are on the crystal's structure and ground state.", "In an intermetallic compound, boride, carbide or silicide of a transition metal, the gap in r²SCAN can be too wide as well as too narrow."], "caution": "Some of these results are doubtful; see the notes after them.", "values": {"r²SCAN_gap_without_the_coupling_eV": 0.42, "r²SCAN_gap_with_the_coupling_eV": 0.41, "valence_top_at": "Γ", "conduction_bottom_at": "zone-boundary point k = (0.5, 0.5, −0.5)", "valence_spin_splitting_meV": 0, "valence_spin_splitting_coefficient_α_eV_Å": "under 0.05", "conduction_spin_splitting_meV": 0, "conduction_spin_splitting_coefficient_α_eV_Å": "under 0.05"}, "structure": {"cell": {"a": 7.089, "b": 4.067, "c": 13.54, "beta": 99.58}, "sites": [["Ti", "1a", 0, 0, 0], ["Ti", "1a", 0.2394, 0, 0.7492], ["Ti", "1a", 0.4872, 0, 0.502], ["Ti", "1a", 0.7451, 0, 0.2426], ["Ti", "1b", 0.0072, 0.5, 0.5049], ["Ti", "1b", 0.2447, 0.5, 0.2417], ["Ti", "1b", 0.5033, 0.5, 0.0045], ["Ti", "1b", 0.7641, 0.5, 0.7578], ["Ni", "1a", 0.1847, 0, 0.5657], ["Ni", "1a", 0.688, 0, 0.0619], ["Ni", "1a", 0.9416, 0, 0.8166], ["Ni", "1b", 0.1864, 0.5, 0.0605], ["Pd", "1a", 0.4318, 0, 0.309], ["Pd", "1b", 0.4379, 0.5, 0.8147], ["Pd", "1b", 0.6865, 0.5, 0.5671], ["Pd", "1b", 0.9358, 0.5, 0.3105], ["Ge", "1a", 0.1234, 0, 0.3822], ["Ge", "1a", 0.3708, 0, 0.1169], ["Ge", "1a", 0.6369, 0, 0.88], ["Ge", "1a", 0.8834, 0, 0.6318], ["Ge", "1b", 0.1202, 0.5, 0.879], ["Ge", "1b", 0.3634, 0.5, 0.6249], ["Ge", "1b", 0.6235, 0.5, 0.377], ["Ge", "1b", 0.8733, 0.5, 0.118]], "relaxed_in": "r²SCAN", "starting_structure": "a calculated one from the Open Quantum Materials Database"}, "ground_state": {"method": "r²SCAN", "program": "dft", "energy_above_hull_meV_per_atom": 48, "magnetic_order": "none"}, "notes_on_the_results": {"notes": ["Without the coupling, the valence edge at Γ has three levels within 123 meV. With it, the second pair of levels there lies 62 meV lower than the first, and the third 161 meV lower. The closest fit to one threefold level has a split-off energy of 88 meV. That doesn't count as a value, since without the coupling another level lies only 109 meV beyond them, and may be among those pairs.", "Without the coupling, the conduction edge isn't a threefold level that lies clear of the other bands, so it gets no split-off energy.", "Spins at the valence edge: the band's two branches lie within 1 meV of each other. Near Γ they have no splitting that is linear in k, or one with a coefficient under 0.05 eV Å. The fit gives about 0.014, which is too small to be resolved here.", "Spins at the conduction edge: the band's two branches lie within 1 meV of each other. Near the zone-boundary point k = (0.5, 0.5, −0.5) they have no splitting that is linear in k, or one with a coefficient under 0.05 eV Å. The fit gives about 0.044, which is too small to be resolved here."]}, "run_times": {"this_property": ["r²SCAN+SOC single point with band energies (24 atoms, 40 k-points, with a search for the band edges over many further k-points): 3.6 min on 16 vCPUs (AMD EPYC)."]}}